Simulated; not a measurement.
{"formula": "CdGa4As4S", "space_group": "R3m", "property": "point defect", "of": {"defect": "N on S's site"}, "method": {"name": "HSE06 supercell at one k-point, with the atoms held where r²SCAN left them after a search in PBEsol, and corrected for its size", "program": "VASP 6.6.1, with our DFT code for the band gap and the permittivities, and pydefect 0.10.1 for the correction", "known_error": "Only two deep acceptors' levels were checked, which were 0.06 and 0.13 eV deeper than measured."}, "notes": ["Charges from +1 to −1 were calculated, in a supercell of 70 atoms whose images lie 10.6 Å apart. There, at one mean-value k-point, away from Γ, VASP relaxed eight defect structures with PBEsol, and then, with r²SCAN, the best at each charge that the defect held. A relaxation stops, often at its first step in the second functional, once it is predicted to gain under 4 meV more in the first or 8 meV in the second, and that gain is counted. One that runs out of steps may have up to 50 meV left. The size correction (after Kumagai and Oba) uses a static permittivity of 12.7 to 13.0 by axis.", "Only the nearest neighbours are listed, so longer bonds may be left out.", "A shallow level's depth isn't the hybrid's own, since the model takes its mass and permittivity from the study in r²SCAN."], "caution": "Some of these results are doubtful; see the notes after them.", "structure": {"cell": {"a": 4.02, "c": 49.762}, "sites": [["Cd", "3a", 0, 0, 0], ["Ga", "3a", 0, 0, 0.1997], ["Ga", "3a", 0, 0, 0.4016], ["Ga", "3a", 0, 0, 0.5984], ["Ga", "3a", 0, 0, 0.8006], ["As", "3a", 0, 0, 0.0521], ["As", "3a", 0, 0, 0.2492], ["As", "3a", 0, 0, 0.4512], ["As", "3a", 0, 0, 0.8502], ["S", "3a", 0, 0, 0.6447]], "relaxed_in": "r²SCAN", "starting_structure": "a calculated one from the Materials Project"}, "values": {"host_band_gap_eV": 1.24, "stable_charges": [0, -1], "transition_levels": [{"charges": "0/-1", "above_valence_band_eV": 0.04, "below_conduction_band_eV": 1.2, "kind": "shallow acceptor"}]}, "ground_state": {"method": "r²SCAN", "program": "our DFT code", "energy_above_hull_meV_per_atom": 7, "magnetic_order": "none"}, "notes_on_the_results": {"notes": ["VASP then ran HSE06 on two of the defect's structures and on the perfect cell, with the atoms held. Those are the states that were stable in r²SCAN or might become so, and the hybrid hasn't tested any other charge. The valence-band top is the perfect cell's highest level, moved by r²SCAN's step from its k-point to the true top, and the gap of 1.2 eV is HSE06's by our DFT code.", "As the Fermi level rises through the gap, the defect's charge goes from 0 to −1. (0/−1) is shallow: no deeper state of its hole was found, and a hydrogen-like model with a calculated band mass of 0.44 free-electron masses binds it by roughly 0.036 eV. No positive state was found to be stable in the gap.", "Counting from the valence-band top, the study from r²SCAN's energies, in the same gap, has (0/−1) shallow, about 0.036 eV from the valence-band top by a hydrogen-like model.", "At a charge of −1, it has 1 Ga at 1.89 Å and 3 Cd at 2.21 Å, where S had 1 Ga at 2.30 Å and 3 Cd at 2.56 Å.", "In HSE06 some of the charge is in a band at a charge of 0, so that state is left out.", "These further numbers aren't settled. A state at a charge of 0 isn't counted, since some of the charge is in a band. If it is counted, then by HSE06's own states, at 0 and −1, (0/−1) lies 0.02 eV above the valence-band top. The energy of so spread a hole depends on the cell. At its one k-point, the perfect crystal's highest filled level lies 0.21 eV below the valence-band top, and the hole gains up to 0.08 eV by exchange with itself.", "The remaining notes are on the crystal's structure and ground state.", "At its size, the gap in r²SCAN is typically 20 to 40% too narrow, by our tests, and can be under half the real one."]}, "run_times": {"this_property": ["Our DFT code, r²SCAN single point (10 atoms, 49 k-points): 11 s on 4 vCPUs (AMD EPYC).", "Our DFT code, HSE06 single point (10 atoms, 100 k-points): 47 min on 16 vCPUs (AMD EPYC).", "Our DFT code, r²SCAN single point with band energies (10 atoms, 100 k-points, bands at 4 k-points): 13 s on 4 vCPUs (AMD EPYC).", "Our DFT code, r²SCAN DFPT Γ-point phonons, permittivity and Born charges with their ground state (10 atoms, 121 k-points, 484-point k-mesh for the density and further k-points of its own for the field's response): 3.7 min on 16 vCPUs (AMD EPYC).", "pydefect, finite-size charge corrections, 8 runs: 2 to 3 s each on 4 vCPUs, summing to 17 s.", "Its runs, timed or not, include those on the perfect crystal, and the semilocal search for the defect's structures."]}}